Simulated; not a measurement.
{"formula": "Ag4Hg3Sn2Se9", "space_group": "P1", "property": "Pockels effect", "method": {"name": "r²SCAN perturbation theory for χ⁽²⁾, the Raman tensors and the Born charges, and r²SCAN+rVV10 finite displacements for the vibrations at Γ, in a clamped cell at 0 K and at low optical frequency", "program": "The DFT code, with our own scripts for combining those by Veithen, Gonze and Ghosez's formula", "known_error": "The error of these figures isn't known, since our tests against measurement counted no such run."}, "notes": ["Where a cation has a lone pair, as Pb, Bi and Sn can, r²SCAN can greatly overstate the polar distortion, as it did in PbTiO₃ and Sn₂P₂S₆.", "The values leave out spin–orbit coupling.", "The remaining notes are on the crystal's structure and ground state.", "r²SCAN+rVV10 puts Cu's and Ag's filled d levels too high, so such a compound's gap is typically 0.6 to 1.1 eV too narrow, and can close."], "caution": "Some of these results are doubtful; see the notes after them.", "structure": {"cell": {"a": 7.378, "b": 7.234, "c": 10.409, "alpha": 93.43, "beta": 89.21, "gamma": 119.06}, "sites": [["Ag", "1a", 0, 0, 0], ["Ag", "1a", 0.0659, 0.6698, 0.2767], ["Ag", "1a", 0.0318, 0.348, 0.6717], ["Ag", "1a", 0.3008, 0.6136, -0.1065], ["Hg", "1a", 0.3139, 0.4265, 0.3386], ["Hg", "1a", 0.8131, 0.8084, 0.5416], ["Hg", "1a", 0.6887, 0.0466, 0.2542], ["Sn", "1a", 0.3714, 1.0151, 0.6146], ["Sn", "1a", 0.6569, 0.3387, -0.0367], ["Se", "1a", -0.0422, 0.3379, 0.4113], ["Se", "1a", 0.0542, 0.0065, 0.729], ["Se", "1a", 0.4078, 0.6944, 0.658], ["Se", "1a", 0.3436, 1.0438, 0.3731], ["Se", "1a", 0.3401, 0.3562, 0.0456], ["Se", "1a", 0.6812, 0.366, 0.7123], ["Se", "1a", 0.6359, -0.0166, 0.0061], ["Se", "1a", 0.6955, 0.6849, 0.3146], ["Se", "1a", 1.0104, 0.649, 0.0267]], "relaxed_in": "r²SCAN+rVV10", "starting_structure": "a calculated one from the Materials Project"}, "values": {"largest_r_pm_per_V": null, "largest_n3r_pm_per_V": null, "largest_n3r_over_the_permittivity_along_the_field_pm_per_V": null}, "ground_state": {"method": "r²SCAN+rVV10", "program": "dft", "energy_above_hull_meV_per_atom": 28, "magnetic_order": "none"}, "notes_on_the_results": {"notes": ["This run failed a check, so its figures are only in these notes, as calculated, and aren't given as values. In r²SCAN+rVV10 the least direct gap is only 0.52 eV, under our limit of 0.7 eV, below which a response of third order depends strongly on the gap, and may not be converged.", "The electrons' response keeps r²SCAN's own gap, which is about 0.5 eV on its k-mesh, though a mesh can miss the band edges. The cell is clamped, as above its acoustic resonances, so the part that a piezoelectric strain adds is left out.", "r in pm/V, with its electrons' and its ions' parts in brackets, and x along a and y in the plane of a and b: r₂₂ = +18.3 (+8.72, +9.62), r₆₂ = −9.19 (−4.75, −4.44), r₃₂ = +7.04 (+1.89, +5.15), r₁₂ = +6.52 (+2.32, +4.20), r₁₁ = +6.39 (+0.12, +6.27), r₂₁ = −6.02 (−4.75, −1.27), and the other independent entries are smaller.", "The largest coefficient for any polarisation of the light and direction of the field is 26.4 pm/V, for light polarised at θ = 74° from z and φ = −65° from x, and a field at θ = 79° from z and φ = −75° from x. The clamped permittivity along that field is 15.9.", "Of that coefficient, taken as positive, the electrons give +13.1 pm/V and the ions +13.3. The ions' largest parts come from the vibrations at 20 cm⁻¹ (+4.13 pm/V, with its kinetic energy 41% on Hg, 27% on Se and 26% on Ag) and 37 cm⁻¹ (+1.64 pm/V, with 34% on Hg, 30% on Ag, 26% on Se and 11% on Sn).", "The electrons' refractive index n at low frequency is 2.942 for light polarised at θ = 54° from z and φ = −76° from x; 3.024 at θ = 51° from z and φ = 158° from x; 3.177 at θ = 60° from z and φ = 40° from x (x lies along a, and z is normal to a and b). A field E changes the refractive index n by −n³rE/2.", "The product n³r reaches 680 pm/V, for about the same light and field as r.", "The ratio of n³r to the clamped permittivity along the field reaches 43.2 pm/V, for light polarised at θ = 77° from z and φ = −65° from x, and a field at θ = 73° from z and φ = −70° from x. There n is 2.958, the clamped permittivity is 15.6, and r is 26.0 pm/V, of which the electrons give +13.2 pm/V and the ions +12.9. The ions' largest parts come from the vibrations at 20 cm⁻¹ (+3.99 pm/V, with its kinetic energy 41% on Hg, 27% on Se and 26% on Ag) and 37 cm⁻¹ (+1.60 pm/V, with 34% on Hg, 30% on Ag, 26% on Se and 11% on Sn).", "The remaining notes are on the crystal's structure and ground state.", "The crystal's relaxation moved far from the starting structure."]}, "run_times": {"this_property": ["r²SCAN DFPT Raman tensors and χ⁽²⁾ with their ground state (18 atoms, 36 k-points, 144-point k-mesh for the density and further k-points of its own for the field's response): 98 min on 16 vCPUs (Intel Xeon).", "r²SCAN+rVV10 finite-difference Γ-point phonons with their ground state (18 atoms, 90 k-points): 47 min on 16 vCPUs (AMD EPYC).", "r²SCAN+rVV10 finite-difference Γ-point phonons with their ground state (18 atoms, 320 k-points): 4.2 min on one H100 GPU.", "r²SCAN DFPT permittivity and Born charges with their ground state (18 atoms, 90 k-points, further k-points of its own for the field's response): 12 min on 16 vCPUs (AMD EPYC).", "Together these used 42 vCPU-hours and 4.2 min of an H100."]}}